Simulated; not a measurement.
{"formula": "Fe2Pt5Ga", "space_group": "Pbam", "property": "orbital make-up of the electronic states", "method": {"name": "r²SCAN, with Löwdin's projections of the states", "program": "our DFT code", "known_error": "In our tests on 61 crystals, our DFT code and VASP agreed within 0.05 eV on a centre and 1 point on a share nine times in ten, but another choice of orbitals often changes a share by 10 to 60% of itself, and typically moves a centre by 0.1 eV, or by 0.3 for an early metal's d and 0.7 for a metal's p."}, "notes": ["Our DFT code projects the states on free atoms' orbitals, made orthogonal by Löwdin's method, and our own script averages over energy, so counts and shares are approximate.", "A shell's centre is the mean energy of the middle 80% of its filled states, over all its element's atoms, and its marks are the means around their 10% and 90% points. Its count includes its share of the bonds, so a formally empty shell has one too.", "Energies are from the Fermi level, and states are counted down to −12 eV, or −17 for Ga 4s and Ga 4p. A shell may have gaps between its marks, so its centre is a mean and needn't be a level. Weight in a distant band can pull a mark far out, and the centre too.", "Densities of states are of both spins, and are converged to about 5%, except beside narrow peaks and in dips. Those at the Fermi level are averaged over about 0.1 eV, so beside a steep edge they take in its tail.", "The rest of the states lies in shells that aren't named, such as most elements' outer s, or in no orbital, as between the atoms. Most metals' empty p shells aren't projected on, so their neighbours' counts and shares take in part of that weight.", "These states are calculated without spin–orbit coupling, which would split Pt 5d.", "The remaining notes are on the crystal's structure and ground state.", "r²SCAN puts the magnetic metals Cr, Fe and Co too low in energy beside many of their compounds, so one that has been made can seem unstable, most of all where that element is among its competing phases.", "A non-collinear magnetic order, of which none was calculated, may be lower.", "r²SCAN can give a metal moments that are too large, or that the real one lacks, and can choose the wrong order."], "structure": {"cell": {"a": 5.452, "b": 10.716, "c": 3.975}, "sites": [["Fe", "4g", 0.196, 0.1376, 0], ["Pt", "2b", 0, 0, 0.5], ["Pt", "4g", 0.2062, 0.3897, 0], ["Pt", "4h", 0.0528, 0.7416, 0.5], ["Ga", "2d", 0, 0.5, 0.5]], "relaxed_in": "r²SCAN", "starting_structure": "a calculated one from the Alexandria database"}, "values": {"filled_shells": {"Fe 3d": {"electrons_per_atom": 6.4, "centre_eV": -4.15, "lower_mark_eV": -6.2, "upper_mark_eV": -1.3}, "Pt 5d": {"electrons_per_atom": 9.0, "centre_eV": -3.91, "lower_mark_eV": -6.4, "upper_mark_eV": -1.6}, "Ga 4s": {"electrons_per_atom": 1.2, "centre_eV": -8.22, "lower_mark_eV": -10.3, "upper_mark_eV": -2.8}, "Ga 4p": {"electrons_per_atom": 2.5, "centre_eV": -4.95, "lower_mark_eV": -7.9, "upper_mark_eV": -1.3}}, "states_at_the_fermi_level_per_eV_per_atom": 0.45, "mean_states_per_eV_per_atom_in_ranges_from_the_fermi_level": {"−1.5 to 0 eV": 0.53, "−0.3 to 0 eV": 0.32, "0 to 0.3 eV": 0.73, "0 to 1.5 eV": 0.86}, "shares_at_the_fermi_level_percent": {"Fe 3d": 48, "Pt 5d": 33, "Ga 4p": 4, "Ga 4s": 1, "the rest": 14}, "states_at_the_fermi_level_per_eV_per_atom_of_its_element": {"Fe 3d": 0.85, "Pt 5d": 0.24, "Ga 4s": 0.028, "Ga 4p": 0.14}}, "ground_state": {"method": "r²SCAN", "program": "our DFT code", "energy_above_hull_meV_per_atom": 1, "magnetic_order": "antiferromagnetic"}, "notes_on_the_results": {"notes": ["Within 1.5 eV of the Fermi level the density of states, per eV and atom and averaged over about 0.1 eV, is highest (1.43) at +0.55 eV. It stays above half of that from +0.12 to +1.18 eV. Within 1.5 eV of the Fermi level it is lowest (0.29) at −0.15 eV."]}, "run_times": {"this_property": ["Our DFT code, r²SCAN single point with density of states (32 atoms, 140 k-points, 648-point k-mesh for the density of states, spin-polarised): 8.3 min on 16 vCPUs (Intel Xeon)."]}}